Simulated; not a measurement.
{"formula": "WMoMn4", "space_group": "F-43m", "property": "orbital make-up of the electronic states", "method": {"name": "r²SCAN, with Löwdin's projections of the states", "program": "our DFT code", "known_error": "In our tests on 61 crystals, our DFT code and VASP agreed within 0.05 eV on a centre and 1 point on a share nine times in ten, but another choice of orbitals often changes a share by 10 to 60% of itself, and typically moves a centre by 0.1 eV, or by 0.3 for an early metal's d and 0.7 for a metal's p."}, "notes": ["Our DFT code projects the states on free atoms' orbitals, made orthogonal by Löwdin's method, and our own script averages over energy, so counts and shares are approximate.", "A shell's centre is the mean energy of the middle 80% of its filled states, over all its element's atoms, and its marks are the means around their 10% and 90% points. Its count includes its share of the bonds, so a formally empty shell has one too.", "Energies are from the Fermi level, and states are counted down to −12 eV, or −17 for W 5d and Mo 4d. A shell may have gaps between its marks, so its centre is a mean and needn't be a level. Weight in a distant band can pull a mark far out, and the centre too.", "Densities of states are of both spins, and are converged to about 5%, except beside narrow peaks and in dips. Those at the Fermi level are averaged over about 0.1 eV, so beside a steep edge they take in its tail.", "The rest of the states lies in shells that aren't named, such as most elements' outer s, or in no orbital, as between the atoms. Most metals' empty p shells aren't projected on, so their neighbours' counts and shares take in part of that weight.", "These states are calculated without spin–orbit coupling, which would split W 5d.", "The remaining notes are on the crystal's structure and ground state.", "r²SCAN can give a metal moments that are too large, or that the real one lacks, and can choose the wrong order."], "caution": "The crystal's structure or ground state is in some doubt; see the notes after the results.", "structure": {"cell": {"a": 6.876}, "sites": [["W", "4a", 0, 0, 0], ["Mo", "4c", 0.25, 0.25, 0.25], ["Mn", "16e", 0.6251, 0.6251, 0.6251]], "relaxed_in": "r²SCAN", "starting_structure": "a calculated one from the Alexandria database"}, "values": {"filled_shells": {"W 5d": {"electrons_per_atom": 5.1, "centre_eV": -2.28, "lower_mark_eV": -4.6, "upper_mark_eV": -0.5}, "Mo 4d": {"electrons_per_atom": 5.4, "centre_eV": -2.24, "lower_mark_eV": -4.7, "upper_mark_eV": -0.5}, "Mn 3d": {"electrons_per_atom": 5.7, "centre_eV": -2.91, "lower_mark_eV": -4.6, "upper_mark_eV": -0.8}}, "states_at_the_fermi_level_per_eV_per_atom": 0.65, "mean_states_per_eV_per_atom_in_ranges_from_the_fermi_level": {"−1.5 to 0 eV": 0.98, "−0.3 to 0 eV": 0.91, "0 to 0.3 eV": 0.83, "0 to 1.5 eV": 1.02}, "shares_at_the_fermi_level_percent": {"Mn 3d": 59, "Mo 4d": 16, "W 5d": 15, "the rest": 10}, "states_at_the_fermi_level_per_eV_per_atom_of_its_element": {"W 5d": 0.59, "Mo 4d": 0.61, "Mn 3d": 0.57}}, "ground_state": {"method": "r²SCAN", "program": "our DFT code", "energy_above_hull_meV_per_atom": 144, "magnetic_order": "antiferromagnetic"}, "notes_on_the_results": {"notes": ["Within 1.5 eV of the Fermi level the density of states, per eV and atom and averaged over about 0.1 eV, is highest (1.30) at −0.70 eV. Within 1.5 eV of the Fermi level it is lowest (0.62) at +0.55 eV.", "The remaining notes are on the crystal's structure and ground state.", "In its magnetic order, a distortion strains the crystal by up to 0.5% and shifts atoms by up to 0.06 Å, which is averaged out in the structure that is given."]}, "run_times": {"this_property": ["Our DFT code, r²SCAN single point with density of states (12 atoms, 320 k-points, 1,960-point k-mesh for the density of states, spin-polarised): 72 s on 16 vCPUs (AMD EPYC)."]}}